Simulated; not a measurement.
{"formula": "Fe2IrSi", "space_group": "F-43m", "property": "orbital make-up of the electronic states", "method": {"name": "r²SCAN, with Löwdin's projections of the states", "program": "our DFT code", "known_error": "In our tests on 61 crystals, our DFT code and VASP agreed within 0.05 eV on a centre and 1 point on a share nine times in ten, but another choice of orbitals often changes a share by 10 to 60% of itself, and typically moves a centre by 0.1 eV, or by 0.3 for an early metal's d and 0.7 for a metal's p."}, "notes": ["Our DFT code projects the states on free atoms' orbitals, made orthogonal by Löwdin's method, and our own script averages over energy, so counts and shares are approximate.", "A shell's centre is the mean energy of the middle 80% of its filled states, over all its element's atoms, and its marks are the means around their 10% and 90% points. Its count includes its share of the bonds, so a formally empty shell has one too.", "Energies are from the Fermi level, and states are counted down to −12 eV, or −17 for Si 3p. A shell may have gaps between its marks, so its centre is a mean and needn't be a level. Weight in a distant band can pull a mark far out, and the centre too.", "Densities of states are of both spins, and are converged to about 5%, except beside narrow peaks and in dips. Those at the Fermi level are averaged over about 0.1 eV, so beside a steep edge they take in its tail.", "The rest of the states lies in shells that aren't named, such as most elements' outer s, or in no orbital, as between the atoms. Most metals' empty p shells aren't projected on, so their neighbours' counts and shares take in part of that weight.", "These states are calculated without spin–orbit coupling, which would split Ir 5d.", "The remaining notes are on the crystal's structure and ground state.", "r²SCAN puts the magnetic metals Cr, Fe and Co too low in energy beside many of their compounds, so one that has been made can seem unstable, most of all where that element is among its competing phases.", "r²SCAN can give a metal moments that are too large, or that the real one lacks, and can choose the wrong order."], "values": {"filled_shells": {"Fe 3d": {"electrons_per_atom": 6.8, "centre_eV": -2.79, "lower_mark_eV": -5.5, "upper_mark_eV": -0.8}, "Ir 5d": {"electrons_per_atom": 8.2, "centre_eV": -4.08, "lower_mark_eV": -6.6, "upper_mark_eV": -1.3}, "Si 3p": {"electrons_per_atom": 3.1, "centre_eV": -5.29, "lower_mark_eV": -7.6, "upper_mark_eV": -2.0}}, "states_at_the_fermi_level_per_eV_per_atom": 0.41, "mean_states_per_eV_per_atom_in_ranges_from_the_fermi_level": {"−1.5 to 0 eV": 0.89, "−0.3 to 0 eV": 0.5, "0 to 0.3 eV": 0.27, "0 to 1.5 eV": 0.64}, "shares_at_the_fermi_level_percent": {"Fe 3d": 54, "Ir 5d": 25, "Si 3p": 9, "the rest": 12}, "states_at_the_fermi_level_per_eV_per_atom_of_its_element": {"Fe 3d": 0.44, "Ir 5d": 0.4, "Si 3p": 0.15}}, "structure": {"cell": {"a": 5.798}, "sites": [["Fe", "4a", 0, 0, 0], ["Fe", "4c", 0.25, 0.25, 0.25], ["Ir", "4b", 0.5, 0.5, 0.5], ["Si", "4d", 0.75, 0.75, 0.75]], "relaxed_in": "r²SCAN", "starting_structure": "a calculated one, made by putting other elements into a structure from the Materials Project or the Crystallography Open Database and relaxing it with the learned potential PET-OMat"}, "ground_state": {"method": "r²SCAN", "program": "our DFT code", "energy_above_hull_meV_per_atom": 29, "magnetic_order": "ferromagnetic"}, "notes_on_the_results": {"notes": ["Within 1.5 eV of the Fermi level the density of states, per eV and atom and averaged over about 0.1 eV, is highest (1.65) at −1.05 eV. It stays above half of that from −1.53 to −0.83 eV, which reaches beyond those 1.5 eV. Within 1.5 eV of the Fermi level it is lowest (0.22) at +0.35 eV.", "The remaining notes are on the crystal's structure and ground state.", "The crystal lies 29 meV per atom above another structure of this formula, one from our own calculations in space group P4/nmm."]}, "run_times": {"this_property": ["Our DFT code, r²SCAN single point with density of states, 2 runs (4 atoms, 20×20×20 k-mesh for the density of states, spin-polarised): 47 s (11×11×11 k-mesh) and 61 s (16×16×16 k-mesh) on 4 vCPUs (AMD EPYC)."]}}